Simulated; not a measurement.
{"formula": "AgRuF6", "space_group": "F-43m", "property": "orbital make-up of the electronic states", "method": {"name": "r²SCAN, with Löwdin's projections of the states", "program": "our DFT code", "known_error": "In our tests on 61 crystals, our DFT code and VASP agreed within 0.05 eV on a centre and 1 point on a share nine times in ten, but another choice of orbitals often changes a share by 10 to 60% of itself, and typically moves a centre by 0.1 eV, or by 0.3 for an early metal's d and 0.7 for a metal's p."}, "notes": ["Our DFT code projects the states on free atoms' orbitals, made orthogonal by Löwdin's method, and our own script averages over energy, so counts and shares are approximate.", "A shell's centre is the mean energy of the middle 80% of its filled states, over all its element's atoms, and its marks are the means around their 10% and 90% points. Its count includes its share of the bonds, so a formally empty shell has one too.", "What a shell has below the lowest energy that is counted, as in the 2s bands of N, O and F, is left out, so its count can be short.", "Energies are from the valence-band top, and states are counted down to −12 eV. A shell may have gaps between its marks, so its centre is a mean and needn't be a level. Weight in a distant band can pull a mark far out, and the centre too.", "The shares of the highest filled and the lowest empty state are means over any states that are degenerate with them. Those within 0.3 eV can differ, since a flatter band nearby can outweigh that state.", "The rest of the states lies in shells that aren't named, such as most elements' outer s, or in no orbital, as between the atoms. Most metals' empty p shells aren't projected on, so their neighbours' counts and shares take in part of that weight.", "The remaining notes are on the crystal's structure and ground state.", "r²SCAN can choose the wrong magnetic order, or give one to a crystal that really has none."], "caution": "The crystal's structure or ground state is in some doubt; see the notes after the results.", "structure": {"cell": {"a": 7.846}, "sites": [["Ag", "4a", 0, 0, 0], ["Ru", "4c", 0.25, 0.25, 0.25], ["F", "24g", 0.488, 0.25, 0.25]], "relaxed_in": "r²SCAN", "starting_structure": "a calculated one from the Open Quantum Materials Database"}, "values": {"filled_shells": {"Ag 4d": {"electrons_per_atom": 10.0, "centre_eV": -0.44, "lower_mark_eV": -1.3, "upper_mark_eV": -0.2}, "Ru 4d": {"electrons_per_atom": 5.2, "centre_eV": -4.64, "lower_mark_eV": -6.4, "upper_mark_eV": -0.5}, "F 2p": {"electrons_per_atom": 5.5, "centre_eV": -3.39, "lower_mark_eV": -5.7, "upper_mark_eV": -1.7}}, "shares_within_0.3_eV_of_the_valence_band_top_percent": {"Ag 4d": 73, "F 2p": 19, "Ru 4d": 7, "the rest": 1}, "shares_within_0.3_eV_of_the_conduction_band_bottom_percent": {"Ru 4d": 66, "F 2p": 31, "Ag 4d": 1, "the rest": 3}, "shares_of_the_highest_filled_state_percent": {"Ag 4d": 60, "F 2p": 29, "Ru 4d": 11, "the rest": 1}, "shares_of_the_lowest_empty_state_percent": {"Ru 4d": 67, "F 2p": 28, "Ag 4d": 1, "the rest": 4}}, "ground_state": {"method": "r²SCAN", "program": "our DFT code", "energy_above_hull_meV_per_atom": 69, "magnetic_order": "antiferromagnetic"}, "notes_on_the_results": {"notes": ["The remaining notes are on the crystal's structure and ground state.", "The crystal lies 69 meV per atom above another structure of this formula, one from Alexandria in space group R-3.", "In its magnetic order, a distortion strains the crystal by up to 0.2%, which is averaged out in the structure that is given.", "Without a U, the gap in r²SCAN of a compound with moments on an open d shell can be several times too narrow.", "The ground state leaves out spin–orbit coupling, which is strong on Ru, and can change or remove the moments, and with them the order and any gap."]}, "run_times": {"this_property": ["Our DFT code, r²SCAN single point with density of states (16 atoms, 100 k-points, 700-point k-mesh for the density of states, spin-polarised): 73 s on 16 vCPUs (Intel Xeon)."]}}